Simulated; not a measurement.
{"formula": "Sr4Cu2O7", "space_group": "P2_1/c", "property": "point defect", "of": {"defect": "interstitial Sr"}, "method": {"name": "r²SCAN supercell at one k-point, searched from several starting structures in PBEsol, corrected for its size, and set against HSE06's band edges", "program": "VASP 6.6.1, with our DFT code for the band edges and the permittivity, and pydefect 0.10.1 for the correction"}, "notes": ["Charges from +2 to 0 were calculated, in a supercell of 104 atoms whose images lie 10.9 Å apart. There, at one mean-value k-point, away from Γ, VASP relaxed six defect structures with PBEsol, and then, with r²SCAN, the best at each charge that the defect held. A relaxation stops, often at its first step in the second functional, once it is predicted to gain under 4 meV more in the first or 8 meV in the second, and that gain is counted. One that runs out of steps may have up to 50 meV left. The size correction (after Kumagai and Oba) uses a static permittivity of 11.6 to 16.5 by axis.", "Only its likeliest places were calculated, so a lower one may have been missed. Only the nearest neighbours are listed, so longer bonds may be left out.", "The remaining notes are on the crystal's structure and ground state.", "In our tests on oxides and fluorides of Cu or Ag that is beyond divalent, the gap in r²SCAN was typically 45 to 65% narrower than HSE06's, which may itself be too wide."], "caution": "Some of these results are doubtful; see the notes after them.", "structure": {"cell": {"a": 6.711, "b": 5.449, "c": 10.74, "beta": 113.7}, "sites": [["Sr", "4e", 0.2876, 0.2247, 0.2051], ["Sr", "4e", 0.2876, 0.7339, 0.4397], ["Cu", "4e", 0.0006, 0.2437, 0.3831], ["O", "2a", 0, 0, 0], ["O", "4e", 0.0007, 0.5066, 0.7749], ["O", "4e", 0.3081, 0.7277, 0.1892], ["O", "4e", 0.3092, 0.2361, 0.4646]], "relaxed_in": "r²SCAN", "starting_structure": "a calculated one from the Materials Project"}, "values": {"host_band_gap_eV": 2.17, "stable_charges": [2, 1], "further_charges_may_be_stable": true, "transition_levels": [{"charges": "+2/+1", "above_valence_band_eV": null, "below_conduction_band_eV": null}], "formation_energy_with_fermi_level_at_valence_band_top_eV": {"+2": 2.57, "+1": null}, "formation_energy_with_fermi_level_in_mid_gap_eV": 4.75, "growth_for_these_energies": {"chemical_potentials_from_elements_at_0_K_eV": {"Sr": -5.19}, "in_equilibrium_with": ["solid Sr₂CuO₃ from the Materials Project", "solid SrO from the Materials Project"]}, "opposite_growth": {"chemical_potentials_from_elements_at_0_K_eV": {"Sr": -5.33}, "in_equilibrium_with": ["solid SrCu₂O₄ (structure by analogy)", "solid Sr₂CuO₃ from the Materials Project"], "adds_to_formation_energy_eV": 0.15}}, "ground_state": {"method": "r²SCAN", "program": "our DFT code", "energy_above_hull_meV_per_atom": 0, "magnetic_order": "none"}, "notes_on_the_results": {"notes": ["Aligned by the mean electrostatic potential, HSE06's valence-band top lies 0.77 eV below r²SCAN's, and its conduction-band bottom 0.35 eV above r²SCAN's, whose gap is 1.05 eV with the supercell's settings. Unless it is said below, a deep level stays put while those edges move, so its depth changes by that edge's shift.", "The level (+2/+1) isn't settled: at a charge of +1, the search for a trapped electron found only one that has at most a quarter of its orbital on any one atom, and whose depth this method can't give. Such a carrier can still be a small polaron that one atom shares with its neighbours. By r²SCAN or r²SCAN+rVV10, with the self-interaction taken out, most that we examined had over two thirds of their orbital on seven atoms. It isn't known whether the defect can turn negative.", "At a charge of +2, it has 5 O at 2.29 to 2.54 Å and 2 Sr at 2.74 Å.", "By these energies the crystal can't form from O₂ at 1000 K and 1 bar (−1.10 eV for O), so the growth that needs the least of that gas is taken, whether or not it is the best. From its element at 0 K, whatever else that would form, it costs 5.19 eV less.", "These further numbers aren't settled. At a charge of +1 the search for a trapped electron found one that is bound by 0.67 eV, but only 24% of it lies on its leading atom. The distortion that traps the electron costs 0.27 eV, so that its light would peak at 1.24 eV.", "Whether a charge more negative than +1 is stable isn't known, since that turns on an energy that this method can't give.", "These numbers aren't settled, and are only for information. With the Fermi level at the valence-band top, the formation energy came out at 4.50 eV or less at a charge of +1 and 6.50 eV or less at 0. A bound isn't a run's energy, but that of the next charge with a weakly bound carrier added."], "on_the_method": {"known_error": "This sort of defect wasn't checked systematically, but donors' levels deeper than 0.1 eV were 0.4 eV from measured ones on average, and anion vacancies' 0.6 eV; formation energies were 0.5 eV off for Schottky and Frenkel pairs, nearly all in halides, and a like calculation of neutral oxygen vacancies was 0.8 eV off."}}, "run_times": {"this_property": ["Our DFT code, r²SCAN single point (26 atoms, 36 k-points): 17 s on 4 vCPUs (AMD EPYC).", "Our DFT code, HSE06 single point with band energies (26 atoms, 50 k-points, bands at 5 k-points): 6.5 min on 16 vCPUs (AMD EPYC).", "Our DFT code, r²SCAN single point with band energies (26 atoms, 64 k-points, bands at 4 k-points): 11 s on 16 vCPUs (Intel Xeon).", "Our DFT code, r²SCAN DFPT Γ-point phonons, permittivity and Born charges with their ground state (26 atoms, 72 k-points, further k-points of its own for the field's response): 2.9 min on 16 vCPUs (AMD EPYC).", "pydefect, finite-size charge corrections, 13 runs: 2 to 6 s each on 4 vCPUs (AMD EPYC), summing to 42 s.", "Its runs, timed or not, include those on the perfect crystal, and any on an element, but not those behind its hull of competing phases."]}}